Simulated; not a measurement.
{"material": "amorphous In₅₇Hf₂₅Al₁₈ oxide", "nominal_atomic_percent": {"Al": 6.86, "Hf": 9.52, "In": 21.71, "O": 61.9}, "how_its_cells_were_made": "The learned potential PET-MAD-S 1.6 cooled 6 melts of about 99 atoms (starting temperature 4000 to 4200 K) at 87 to 93 K/ps, with its pressure corrected to DFT's, to 45% of their starting temperature, and then to 300 K in a few ps. VASP, in r²SCAN+rVV10 without spin, then relaxed each glass's atoms and volume at 0 K. Springs kept the hot anions from pairing. So fast a quench leaves more disorder than a real glass has, and the composition may really crystallise or unmix.", "cells": 6, "density": {"method": "The volume that VASP's r²SCAN+rVV10 gave after the learned potential's quench.", "known_error": "It was 4% from the measured density (root mean square) in 45 oxide glasses and dense films.", "g_per_cm3": 6.91}, "thermal_conductivity": {"method": "Calculated by the harmonic theory of Allen and Feldman, in r²SCAN+rVV10 without spin, by our plane-wave PAW DFT code. That relaxed each cell's atoms again at its volume, to 0.003 eV/Å, and found its force constants by perturbation theory, at 500 eV and Γ. They were interpolated to 4×4×4 wavevectors, with the long-ranged forces of the Born charges. A mode's diffusivity sums its couplings to the others by the heat flux, and we gave that sum's delta function a Gaussian's standard deviation of 1.1 meV, which is four spacings of the lower half of the modes. The modes have Bose–Einstein statistics, and the structure is frozen at every temperature. Anharmonicity, the long free paths of sound waves, any electrons' heat and a film's interfaces are left out.", "known_error": "It usually reads low, and it failed its check on films. For about 55 bulk oxide glasses at room temperature, it gave a median 0.8 of the measured value, and 0.65 to 1.1 for eight in ten. About a quarter of those were measured as diffusivities, which we multiplied by our own heat capacities. For 19 oxide and nitride films the median was 0.8 too, but that range was 0.5 to 1.6, and it predicted the changes between one laboratory's films no better than assuming none. In–Zn and In–Ga–Zn oxides read 0.45 to 0.75, and no oxide of Hf or Zr could be checked. Other temperatures are nearly unchecked, and the cold values can be much lower still, as Si₃N₄'s was at 100 K.", "numerical_tests": "In tests on three to fourteen oxide cells each, other k-points, a higher cutoff or HSE06 moved the value at 300 K by under 2%. Twice the atoms moved Al₂O₃'s by 2%, and SiO₂'s by −1 ± 8%. VASP's force constants, with our own sum, agreed within 3% in two cells.", "cautions": ["Some of these results are doubtful; see the notes after them."], "at_300_k_w_per_m_k": 0.755, "its_standard_error_over_the_cells": 0.005, "by_cell_at_300_k_w_per_m_k": {"1": 0.754, "2": 0.758, "3": 0.763, "4": 0.767, "5": 0.756, "6": 0.732}, "thermal_diffusivity_at_300_k_mm2_per_s": 0.309, "by_temperature_w_per_m_k": {"100 K": 0.397, "150 K": 0.534, "200 K": 0.634, "250 K": 0.705, "300 K": 0.755, "400 K": 0.817, "500 K": 0.851, "600 K": 0.871}, "notes_on_the_results": {"cautions": ["In cell 6, some interpolated modes away from Γ are imaginary, and are left out."]}}, "minimum_thermal_conductivity": {"method": "Cahill and Pohl's formula, for comparison, with the speeds of sound from Voigt's averages of VASP's r²SCAN+rVV10 elastic constants. For those a learned potential proposed how the ions follow a strain.", "known_error": "For about 75 oxides and nitrides, the value at 300 K was a median 1.0 times the measured one, and 0.7 to 1.6 for eight in ten. Such cells' Young's moduli average about a fifth under the measured ones, so the speeds are probably a tenth low.", "longitudinal_and_transverse_speeds_km_per_s": [4.89, 2.51], "at_300_k_w_per_m_k": 0.9, "at_high_temperature_w_per_m_k": 1.0}, "thermodynamics": {"method": "Our harmonic sums over the same r²SCAN+rVV10 modes of our DFT code, at constant volume.", "known_error": "They weren't checked against measurements. They leave out anharmonicity, expansion, the glass transition and the configurational entropy.", "heat_capacity_j_per_g_k": {"100 K": 0.152, "150 K": 0.224, "200 K": 0.28, "250 K": 0.323, "300 K": 0.354, "400 K": 0.394, "500 K": 0.416, "600 K": 0.43}, "vibrational_entropy_at_300_k_j_per_k_and_mole_of_atoms": 20.6, "zero_point_energy_mev_per_atom": 67.1}, "vibrations": {"method": "Our sums over the same harmonic r²SCAN+rVV10 modes and Allen–Feldman diffusivities of our DFT code, with the cells pooled. A participation ratio is 1 where all atoms share a mode's energy equally.", "known_error": "They weren't checked against measurements. In four cells of various glasses, VASP's wavenumbers agreed within about 5 cm⁻¹ (root mean square). So small a cell describes the lowest band poorly, and overstates a localised mode's participation ratio.", "columns": ["per cent of the modes", "their mean diffusivity in mm²/s", "per cent of the conductivity at 300 K", "their mean participation ratio at Γ", "per cent of the infrared intensity at Γ, by the Born charges of every cell"], "by_wavenumber_per_cm": {"0 to 50": [1.9, 0.83, 6.6, 0.19, 0.2], "50 to 100": [8.8, 0.447, 16.6, 0.24, 1.0], "100 to 150": [10.4, 0.377, 16.2, 0.27, 1.8], "150 to 200": [9.2, 0.333, 12.4, 0.34, 4.1], "200 to 250": [8.0, 0.262, 8.1, 0.36, 6.2], "250 to 300": [6.9, 0.237, 6.1, 0.35, 8.2], "300 to 350": [6.4, 0.246, 5.5, 0.34, 9.3], "350 to 400": [6.7, 0.26, 5.7, 0.31, 10.8], "400 to 450": [6.9, 0.285, 5.9, 0.32, 12.5], "450 to 500": [6.8, 0.263, 5.0, 0.29, 12.3], "500 to 550": [6.1, 0.256, 4.0, 0.27, 8.2], "550 to 600": [5.4, 0.24, 3.0, 0.23, 6.7], "600 to 650": [4.8, 0.221, 2.2, 0.22, 5.1], "650 to 700": [3.7, 0.168, 1.2, 0.17, 2.9], "700 to 750": [3.3, 0.126, 0.7, 0.12, 3.9], "750 to 800": [2.5, 0.12, 0.5, 0.11, 3.1], "800 to 850": [1.6, 0.091, 0.2, 0.06, 2.3], "850 to 900": [0.7, 0.073, 0.1, 0.05, 1.4], "900 to 950": [0.1, 0.032, 0.0, 0.03, 0.1]}}, "dielectric_response": {"method": "Perturbation theory in r²SCAN+rVV10 by our DFT code, on a shifted 2×2×2 mesh, with the ions' part from the harmonic modes at Γ. One soft mode can dominate that part in a cell, so these are medians over every cell.", "known_error": "These weren't themselves checked against measurements. In 356 oxide cells both constants were a median 2% above those of a method in VASP, whose static constant erred by about 25% against measured oxides. That one was 1.6 to 1.8 times too high for five of nine films with much La or Zr, and only 0.4 to 0.6 of the four highest measured constants, those of Nb₂O₅, SrTa₂O₆, LaLuO₃ and a bismuth borate.", "electronic_dielectric_constant": 4.02, "static_dielectric_constant": 15.5, "mean_born_charges_e": {"Al": 2.83, "Hf": 4.79, "In": 3.28, "O": -2.19}}, "run_times": ["r²SCAN+rVV10 relaxation, perturbation theory with a field and Allen–Feldman sums in our DFT code, 6 runs (97 to 102 atoms): 613 to 728 s each on 16 vCPUs (AMD EPYC)."]}